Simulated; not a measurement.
{"formula": "CrAu5", "space_group": "Amm2", "property": "orbital make-up of the electronic states", "method": {"name": "r²SCAN, with Löwdin's projections of the states", "program": "our DFT code", "known_error": "In our tests on 61 crystals, our DFT code and VASP agreed within 0.05 eV on a centre and 1 point on a share nine times in ten, but another choice of orbitals often changes a share by 10 to 60% of itself, and typically moves a centre by 0.1 eV, or by 0.3 for an early metal's d and 0.7 for a metal's p."}, "notes": ["Our DFT code projects the states on free atoms' orbitals, made orthogonal by Löwdin's method, and our own script averages over energy, so counts and shares are approximate.", "A shell's centre is the mean energy of the middle 80% of its filled states, over all its element's atoms, and its marks are the means around their 10% and 90% points. Its count includes its share of the bonds, so a formally empty shell has one too.", "Energies are from the Fermi level, and states are counted down to −12 eV, or −17 for Cr 3d. A shell may have gaps between its marks, so its centre is a mean and needn't be a level. Weight in a distant band can pull a mark far out, and the centre too.", "Densities of states are of both spins, and are converged to about 5%, except beside narrow peaks and in dips. Those at the Fermi level are averaged over about 0.1 eV, so beside a steep edge they take in its tail.", "These states are calculated without spin–orbit coupling, which would split Au 5d.", "The remaining notes are on the crystal's structure and ground state.", "r²SCAN puts the magnetic metals Cr, Fe and Co too low in energy beside many of their compounds, so one that has been made can seem unstable, most of all where that element is among its competing phases.", "r²SCAN can give a metal moments that are too large, or that the real one lacks, and can choose the wrong order."], "caution": "Some of these results are doubtful; see the notes after them.", "values": {"filled_shells": {"Cr 3d": {"electrons_per_atom": 5.0, "centre_eV": -1.62, "lower_mark_eV": -4.6, "upper_mark_eV": -0.6}, "Au 5d": {"electrons_per_atom": 9.7, "centre_eV": -4.44, "lower_mark_eV": -6.4, "upper_mark_eV": -2.4}}, "states_at_the_fermi_level_per_eV_per_atom": 0.29, "mean_states_per_eV_per_atom_in_ranges_from_the_fermi_level": {"−1.5 to 0 eV": 0.66, "−0.3 to 0 eV": 0.31, "0 to 0.3 eV": 0.28, "0 to 1.5 eV": 0.31}, "shares_at_the_fermi_level_percent": {"Au 5d": 21, "Cr 3d": 21, "the rest": 59}, "states_at_the_fermi_level_per_eV_per_atom_of_its_element": {"Cr 3d": 0.35, "Au 5d": 0.072}}, "structure": {"cell": {"a": 4.795, "b": 2.902, "c": 14.879}, "sites": [["Cr", "2a", 0, 0, 0], ["Au", "2a", 0, 0, 0.3375], ["Au", "2a", 0, 0, 0.662], ["Au", "2b", 0.5, 0, 0.2217], ["Au", "2b", 0.5, 0, 0.553], ["Au", "2b", 0.5, 0, 0.8894]], "relaxed_in": "r²SCAN", "starting_structure": "a calculated one from the Alexandria database"}, "ground_state": {"method": "r²SCAN", "program": "our DFT code", "energy_above_hull_meV_per_atom": 38, "magnetic_order": "antiferromagnetic"}, "notes_on_the_results": {"notes": ["Within 1.5 eV of the Fermi level the density of states, per eV and atom and averaged over about 0.1 eV, is highest (1.08) at −1.30 eV. It stays above half of that from −1.73 to −0.68 eV, which reaches beyond those 1.5 eV. Within 1.5 eV of the Fermi level it is lowest (0.27) at +1.00 eV.", "The rest of the states lies in shells that aren't named, such as most elements' outer s, or in no orbital, as between the atoms. At the Fermi level it is so large that the named shells are a poor description. Most metals' empty p shells aren't projected on, so their neighbours' counts and shares take in part of that weight.", "The remaining notes are on the crystal's structure and ground state.", "Another structure of this formula, one from Alexandria in space group Cmmm, lies 22 meV per atom below the crystal.", "In its magnetic order, a distortion strains the crystal by up to 0.3% and shifts atoms by up to 0.01 Å, which is averaged out in the structure that is given."]}, "run_times": {"this_property": ["Our DFT code, r²SCAN single point with density of states (12 atoms, 245 k-points, 1,764-point k-mesh for the density of states, spin-polarised): 7.9 min on 16 vCPUs (Intel Xeon)."]}}